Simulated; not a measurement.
{"formula": "MgTaCo4", "space_group": "F-43m", "property": "magnetocrystalline anisotropy and orbital moments", "method": {"name": "r²SCAN with spin–orbit coupling, by second variation with a local stand-in for r²SCAN's exchange–correlation kernel in the spins' response", "program": "dft", "known_error": "We haven't tested its orbital moments against measurements."}, "notes": ["Orbital moments are means over a site's atoms, within atomic spheres, in second variation, and positive where parallel to the atom's spin.", "The finest k-mesh has 512 points, with 54 empty bands and a smearing of 0.1 eV.", "The remaining notes are on the crystal's structure and ground state.", "r²SCAN puts the magnetic metals Cr, Fe and Co too low in energy beside many of their compounds, so one that has been made can seem unstable, most of all where that element is among its competing phases.", "r²SCAN can give a metal moments that are too large, or that the real one lacks, and can choose the wrong order."], "structure": {"cell": {"a": 6.735}, "sites": [["Mg", "4a", 0, 0, 0], ["Ta", "4c", 0.25, 0.25, 0.25], ["Co", "16e", 0.6244, 0.6244, 0.6244]], "relaxed_in": "r²SCAN", "starting_structure": "a calculated one from the Alexandria database"}, "values": {"anisotropy_constant_MJ_per_m3": null, "spin_magnetisation_T": 0.79, "orbital_moments_μB": {"spins along a": {"Mg": -0.003, "Ta": -0.014, "Co": 0.082}}}, "ground_state": {"method": "r²SCAN", "program": "dft", "energy_above_hull_meV_per_atom": 46, "magnetic_order": "ferromagnetic"}, "notes_on_the_results": {"notes": ["Spin–orbit coupling is added to the collinear state by second variation. In r²SCAN the spin moments within atomic spheres are Mg −0.05, Ta −0.40, Co 1.54 μB.", "The crystal and its order are cubic, so to second order in the coupling no direction is favoured. The fourth-order constant that is left isn't calculated. In a metal it is usually some hundredths of a MJ/m³, but can be much more where an atom has a large orbital moment."]}, "run_times": {"this_property": ["r²SCAN single point with force-theorem magnetic anisotropy (6 atoms, 8×8×8 k-mesh, spin-polarised): 27 s on 4 vCPUs (AMD EPYC)."]}}